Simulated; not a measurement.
{"material": "amorphous SiO₂/largely crystalline HfO₂ with an oxide layer of 75% Dy and 25% Na", "family": "dipole layers between amorphous silica and largely crystalline hafnia", "design": {"dopant": "Na", "codopant": "Dy", "share": 75}, "added_cations_1e14_per_cm2": {"Dy": 5.44, "Na": 1.81}, "method": "Learned potentials made this structure. NEP89 quenched the two films, and PET-MAD relaxed them, and then, with every mass set to 25 u, melted the middle of the stack at 5000 K, held it at 3200 K for 4.5 ps, cooled it to 1400 K in 9 ps and then to 100 K, and relaxed it. r²SCAN in our DFT code at 500 eV (PAW, Γ point, dipole correction) then relaxed it for up to 12 steps, towards 0.12 eV/Å. Atoms tagged 0 stayed where the potentials put them, and those tagged 2 moved as one body. The undoped stacks' and crystalline oxides' values were calculated beforehand in our DFT code, with the same PAW files. A threshold shift is the vacuum step of a blank, which is the same stack with a layer of HfO₂, less this stack's. The learned potential is poor for open 4f shells, so it melted Y in place of Dy, and only the DFT relaxation tells the two apart. There Dy is trivalent, with its 4f electrons held in the core, so their levels are left out of the gap.", "check_against_measurements": "This method missed its check: for six elements, differences between mean shifts were 0.32 V off, where 0.25 was allowed and predicting no change gives 0.44. That supports a large change's direction, and not its size. The other quantities are unchecked. Measured with Dy alone, in other stacks: about −0.25 V from a 1 nm cap, of which an unknown share reached the interface (Van Elshocht et al., Journal of Vacuum Science and Technology B 27, 209, 2009). No measured shift was compared for Na.", "limits": "There is no silicon channel, gate metal or fixed charge, and the layer was put at the interface by hand. The potentials have no explicit long-range electrostatics. PET-MAD's energies favour large dipoles more than r²SCAN's do, so it probably exaggerates differences between layers. The slab's free faces can set its gap. The melt's height is fixed by an assumed volume for each oxide, which the added thickness mostly repeats.", "note": "This is one small glass. Its step scatters from glass to glass by 0.6 to 1.2 V, depending on the layer, so only the mean of many is a prediction. A state's shares are as our DFT code divides it among the atoms, and another division would give other shares.", "caution": "Some of these results are doubtful; see the notes after them.", "zero_of_the_shifts": "The blank only adds HfO₂ to HfO₂, which should shift nothing, yet its vacuum step lies 0.26 ± 0.05 V from that of the stack with no layer, for an unknown cause. So the zero of these shifts is unsure by about that much, and those from the blank were mostly more negative than the measured ones.", "threshold_shift_of_all_cells_V": {"mean": -0.84, "standard_error": 0.089, "cells": 127, "mean_from_the_stack_with_no_layer": -0.579}, "r2SCAN": {"vacuum_step_hafnia_less_silica_eV": -1.8, "slab_gap_eV": 3.636, "highest_filled_state_shares": {"Si": 0.04, "O": 0.94, "Hf": 0.0, "Na": 0.02, "Dy": 0.0}, "lowest_empty_state_shares": {"Si": 0.0, "O": 0.4, "Hf": 0.59, "Na": 0.0, "Dy": 0.01}, "threshold_shift_V": -0.04, "largest_force_left_eV_per_angstrom": 0.192, "dopants": {"Dy": {"effective_coordination_number": 5.31, "oxygen_bond_angstrom": 2.258, "share_of_its_oxygens_on_Si": 0.52, "share_of_its_oxygens_on_Hf": 0.6}, "Na": {"effective_coordination_number": 2.91, "oxygen_bond_angstrom": 2.378, "share_of_its_oxygens_on_Si": 1.0, "share_of_its_oxygens_on_Hf": 0.29}}, "Si_O_Si_bridges": 39, "oxygens_on_one_Si": 18, "O_O_bonds": 0}, "structure_from_the_learned_potentials": {"cell_angstrom": [10.5, 10.5, 29.0], "elements": "Si O O O O Si Si O O O Si O Si O O Si Si O Si Si O O O O O O O Si O O Si O O O O O O O Si O Si Si O O Si O Si O O O O Si O O O O Si O O O Si O O Si O O Si O O Si Si Si O O O O Hf O O Hf Hf O O O O O Hf O O O O O Hf O O O Hf O O O O O O Hf O O Hf Hf Hf O O O O O Hf O O Hf Hf Hf O O Hf O O Hf O O O O Hf Hf O O Hf O Hf O Hf Hf O Hf Hf O Na O O O O Dy O Dy O O Dy Dy O O Dy Na O Dy", "tags": "111110100100100011010101010011010011110010011010100100100001111001011011112111211211121112121122212211112122121221111112222221212122112222122222111111111111111111", "positions_angstrom": [[10.431, 0.055, 12.902], [7.406, 9.364, 12.631], [3.729, 6.54, 9.88], [1.29, 6.042, 12.738], [1.586, 0.776, 17.868], [1.683, 9.349, 5.945], [9.129, 6.94, 9.627], [3.358, 4.165, 8.541], [4.925, 0.256, 5.703], [8.352, 8.173, 10.319], [9.61, 0.079, 6.13], [5.833, 0.377, 8.169], [4.749, 1.977, 10.922], [0.012, 7.313, 8.822], [5.95, 8.423, 5.373], [5.747, 9.278, 8.439], [7.652, 1.861, 9.96], [0.785, 6.182, 15.287], [7.364, 8.308, 6.217], [8.065, 9.307, 14.213], [2.105, 6.207, 7.788], [1.608, 3.915, 14.057], [8.967, 1.576, 5.951], [10.401, 1.632, 13.136], [4.511, 8.769, 7.494], [5.528, 8.6, 9.872], [7.072, 8.589, 7.801], [4.584, 9.181, 5.9], [8.64, 2.558, 10.964], [1.445, 10.078, 12.423], [1.116, 0.447, 8.25], [4.316, 3.23, 11.846], [8.209, 4.13, 6.642], [3.106, 8.949, 5.222], [8.771, 3.961, 14.269], [0.933, 7.92, 11.065], [7.552, 0.198, 10.189], [4.91, 0.59, 11.707], [8.014, 2.541, 6.874], [8.266, 6.064, 8.542], [7.376, 4.084, 15.083], [0.682, 6.831, 7.417], [0.907, 7.991, 6.339], [5.959, 7.705, 17.655], [8.166, 9.571, 11.141], [1.533, 2.036, 8.235], [2.48, 1.265, 16.549], [8.243, 2.182, 8.445], [1.51, 5.268, 10.229], [2.145, 10.183, 7.257], [6.48, 2.259, 6.466], [1.618, 9.384, 10.928], [10.131, 0.107, 7.687], [10.202, 5.732, 6.761], [9.634, 9.83, 14.138], [7.892, 6.78, 6.048], [8.597, 5.654, 6.992], [3.987, 2.076, 7.275], [8.492, 9.428, 5.81], [9.671, 6.036, 10.921], [0.776, 6.325, 11.261], [4.582, 7.925, 12.214], [6.111, 2.394, 10.097], [5.31, 1.259, 6.907], [0.48, 10.253, 5.251], [3.497, 1.856, 9.842], [3.064, 2.584, 8.473], [1.08, 10.451, 9.798], [3.095, 9.084, 10.425], [2.675, 5.5, 9.108], [4.238, 7.935, 10.654], [1.796, 5.568, 14.222], [7.234, 2.903, 16.206], [7.015, 10.229, 15.054], [2.046, 9.217, 21.964], [9.123, 5.447, 18.029], [5.392, 1.17, 19.643], [7.44, 7.841, 19.823], [9.045, 9.217, 21.963], [4.11, 8.776, 17.332], [2.445, 6.837, 19.163], [3.797, 8.891, 23.777], [3.931, 5.395, 19.995], [9.226, 0.131, 18.079], [0.377, 10.452, 20.107], [2.042, 1.244, 21.763], [0.089, 4.024, 18.51], [1.947, 4.818, 18.378], [3.645, 2.602, 19.67], [5.546, 3.965, 21.963], [5.971, 4.38, 14.34], [9.046, 3.969, 21.966], [5.67, 6.688, 19.494], [8.647, 2.983, 18.885], [3.795, 1.198, 23.717], [0.295, 6.45, 23.727], [3.797, 10.33, 22.246], [9.352, 8.051, 17.715], [7.296, 6.449, 23.722], [2.047, 3.968, 21.961], [0.018, 5.23, 20.178], [7.304, 0.364, 20.038], [3.723, 0.094, 20.124], [2.113, 1.329, 19.751], [0.298, 3.639, 23.776], [1.465, 1.443, 15.333], [5.545, 7.744, 23.353], [0.295, 10.332, 22.247], [7.311, 4.183, 18.001], [7.294, 3.639, 23.778], [9.624, 10.095, 11.573], [0.295, 8.892, 23.776], [9.043, 1.245, 21.766], [5.522, 5.149, 17.895], [3.838, 4.081, 18.33], [3.528, 6.589, 17.394], [3.353, 2.669, 16.835], [9.193, 1.299, 19.68], [9.179, 6.708, 19.662], [9.045, 7.745, 23.353], [9.047, 6.496, 21.769], [3.797, 6.448, 23.725], [5.545, 2.493, 23.352], [5.543, 1.244, 21.766], [0.295, 1.198, 23.719], [0.117, 2.85, 14.756], [7.294, 8.89, 23.777], [4.734, 1.426, 14.383], [5.543, 6.492, 21.769], [2.094, 8.581, 17.817], [9.046, 2.493, 23.352], [2.045, 7.746, 23.356], [0.46, 2.498, 19.766], [7.258, 5.247, 19.925], [0.296, 5.084, 22.254], [5.547, 9.215, 21.96], [3.797, 5.082, 22.251], [7.296, 1.198, 23.723], [0.356, 9.323, 18.362], [7.296, 5.081, 22.251], [2.044, 6.496, 21.772], [2.046, 2.494, 23.349], [7.297, 10.332, 22.249], [3.796, 3.64, 23.776], [0.305, 2.309, 10.81], [5.541, 10.37, 18.05], [3.392, 5.593, 14.509], [4.62, 8.401, 15.427], [3.592, 0.106, 16.454], [7.451, 9.247, 18.193], [8.082, 7.814, 14.781], [9.34, 6.578, 16.014], [0.499, 7.73, 19.631], [7.442, 5.37, 16.134], [3.987, 3.37, 13.85], [5.129, 6.343, 15.755], [5.852, 2.664, 18.402], [10.394, 3.423, 16.626], [5.054, 9.799, 13.355], [8.091, 4.356, 11.998], [4.06, 7.97, 19.536], [5.722, 1.237, 16.188]]}, "structure_after_r2SCAN": {"cell_angstrom": [10.5, 10.5, 29.0], "elements": "Si O O O O Si Si O O O Si O Si O O Si Si O Si Si O O O O O O O Si O O Si O O O O O O O Si O Si Si O O Si O Si O O O O Si O O O O Si O O O Si O O Si O O Si O O Si Si Si O O O O Hf O O Hf Hf O O O O O Hf O O O O O Hf O O O Hf O O O O O O Hf O O Hf Hf Hf O O O O O Hf O O Hf Hf Hf O O Hf O O Hf O O O O Hf Hf O O Hf O Hf O Hf Hf O Hf Hf O Na O O O O Dy O Dy O O Dy Dy O O Dy Na O Dy", "tags": "111110100100100011010101010011010011110010011010100100100001111001011011112111211211121112121122212211112122121221111112222221212122112222122222111111111111111111", "positions_angstrom": [[10.583, -0.109, 12.838], [7.51, 9.359, 12.689], [3.768, 6.487, 9.851], [1.474, 6.08, 12.698], [2.147, 0.624, 17.466], [1.683, 9.349, 5.945], [9.147, 6.916, 9.636], [3.358, 4.165, 8.541], [4.925, 0.256, 5.703], [8.35, 8.128, 10.347], [9.61, 0.079, 6.13], [5.833, 0.377, 8.169], [4.761, 1.878, 10.857], [0.012, 7.313, 8.822], [5.95, 8.423, 5.373], [5.747, 9.278, 8.439], [7.671, 1.827, 9.954], [1.286, 5.981, 15.24], [7.364, 8.308, 6.217], [8.311, 9.068, 14.18], [2.105, 6.207, 7.788], [1.999, 3.848, 13.762], [8.967, 1.576, 5.951], [10.482, 1.458, 13.111], [4.511, 8.769, 7.494], [5.575, 8.559, 9.858], [7.072, 8.589, 7.801], [4.584, 9.181, 5.9], [8.63, 2.534, 10.98], [1.596, 9.995, 12.342], [1.116, 0.447, 8.25], [4.398, 3.128, 11.801], [8.209, 4.13, 6.642], [3.106, 8.949, 5.222], [9.31, 4.041, 14.088], [0.982, 7.894, 11.018], [7.597, 0.166, 10.21], [4.858, 0.454, 11.573], [8.014, 2.541, 6.874], [8.266, 6.064, 8.542], [7.852, 3.96, 14.804], [0.682, 6.831, 7.417], [0.907, 7.991, 6.339], [6.39, 7.51, 17.309], [8.226, 9.539, 11.148], [1.533, 2.036, 8.235], [3.031, 1.109, 16.15], [8.243, 2.182, 8.445], [1.512, 5.238, 10.212], [2.145, 10.183, 7.257], [6.48, 2.259, 6.466], [1.696, 9.334, 10.833], [10.131, 0.107, 7.687], [10.202, 5.732, 6.761], [9.896, 9.534, 14.046], [7.892, 6.78, 6.048], [8.597, 5.654, 6.992], [3.987, 2.076, 7.275], [8.492, 9.428, 5.81], [9.714, 6.032, 10.944], [0.832, 6.311, 11.253], [4.531, 7.893, 12.137], [6.12, 2.315, 10.049], [5.31, 1.259, 6.907], [0.48, 10.253, 5.251], [3.483, 1.822, 9.818], [3.064, 2.584, 8.473], [1.096, 10.441, 9.786], [3.122, 9.018, 10.221], [2.675, 5.5, 9.108], [4.257, 7.896, 10.572], [2.209, 5.472, 14.043], [7.795, 2.727, 15.866], [7.575, 9.922, 15.352], [2.557, 8.992, 21.614], [9.623, 5.218, 17.682], [5.891, 0.951, 19.319], [7.927, 7.645, 19.403], [9.555, 8.992, 21.613], [4.583, 8.612, 17.022], [2.918, 6.612, 18.85], [4.307, 8.666, 23.427], [4.415, 5.167, 19.69], [9.755, -0.074, 17.718], [0.897, 10.213, 19.737], [2.552, 1.019, 21.413], [0.575, 3.798, 18.227], [2.425, 4.589, 18.067], [4.14, 2.366, 19.269], [6.056, 3.74, 21.613], [6.467, 4.221, 14.011], [9.557, 3.744, 21.616], [6.16, 6.504, 19.159], [9.142, 2.773, 18.614], [4.306, 0.973, 23.367], [0.805, 6.225, 23.378], [4.308, 10.105, 21.896], [9.828, 7.828, 17.327], [7.806, 6.224, 23.372], [2.557, 3.744, 21.611], [0.525, 5.041, 19.844], [7.809, 0.136, 19.667], [4.221, -0.13, 19.791], [2.618, 1.092, 19.392], [0.809, 3.414, 23.426], [2.104, 1.393, 14.882], [6.056, 7.519, 23.003], [0.805, 10.107, 21.897], [7.803, 3.965, 17.72], [7.805, 3.414, 23.428], [9.71, 10.016, 11.531], [0.805, 8.667, 23.426], [9.554, 1.02, 21.416], [6.021, 4.94, 17.634], [4.312, 3.921, 18.001], [4.018, 6.31, 17.121], [3.957, 2.491, 16.442], [9.696, 1.062, 19.33], [9.642, 6.497, 19.307], [9.555, 7.52, 23.004], [9.557, 6.271, 21.419], [4.307, 6.224, 23.375], [6.055, 2.268, 23.002], [6.054, 1.019, 21.416], [0.806, 0.974, 23.369], [0.569, 2.746, 14.516], [7.804, 8.665, 23.427], [5.384, 1.324, 14.125], [6.054, 6.267, 21.419], [2.598, 8.371, 17.501], [9.556, 2.268, 23.002], [2.555, 7.521, 23.007], [0.967, 2.259, 19.447], [7.78, 5.052, 19.608], [0.806, 4.859, 21.904], [6.057, 8.99, 21.611], [4.307, 4.857, 21.902], [7.807, 0.973, 23.374], [0.835, 9.083, 17.99], [7.806, 4.856, 21.901], [2.555, 6.271, 21.422], [2.556, 2.269, 22.999], [7.807, 10.107, 21.9], [4.306, 3.415, 23.427], [0.289, 2.27, 10.758], [5.949, 10.164, 17.748], [3.815, 5.471, 14.284], [5.042, 8.194, 15.136], [4.094, -0.095, 15.986], [7.929, 9.075, 17.693], [8.289, 7.513, 14.526], [9.742, 6.334, 15.666], [0.958, 7.524, 19.277], [7.826, 5.194, 15.907], [4.345, 3.209, 13.811], [5.639, 6.179, 15.472], [6.404, 2.419, 18.067], [10.89, 3.067, 16.401], [5.11, 9.701, 13.255], [7.996, 4.403, 11.86], [4.533, 7.748, 19.223], [6.248, 1.125, 15.982]]}, "notes_on_the_results": {"known_limit": "Where our DFT code holds a lanthanide's 4f shell in the core, it uses pslibrary's PAW files with an added f projector. That projector was set by agreement with VASP, so a repeat in VASP isn't wholly independent. "}, "run_times": ["melt and quench of 2 cells with the learned potential PET-MAD, 64 runs (162 atoms): 2,286 to 7,151 s each on 4 vCPUs (AMD EPYC, Intel Xeon).", "r²SCAN relaxation in our DFT code, 127 runs (162 atoms): 120 to 1,140 s each on 16 vCPUs (AMD EPYC, Intel Xeon).", "HSE06 single point in our DFT code, 4 runs (162 atoms): 818 to 1,476 s each on 16 vCPUs (Intel Xeon)."]}